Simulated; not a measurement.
{"formula": "Rb2LiGaF6", "space_group": "R-3m", "property": "band gap under pressure", "method": {"name": "r²SCAN, from cells of slightly less and more volume with the shape and atoms relaxed, at 0 K", "program": "dft", "known_error": "In our tests of r²SCAN on nine mostly stiff crystals without moments, the gap's dE/d ln V was on average 1.0 eV from the measured one and its dE/dP 7 meV per GPa, though a soft crystal's error per GPa can be many times that."}, "notes": ["The remaining notes are on the crystal's structure and ground state.", "The gap of a halide in r²SCAN is typically 25 to 35% too narrow, by our tests."], "structure": {"cell": {"a": 5.839, "c": 28.397}, "sites": [["Rb", "6c", 0, 0, 0.1275], ["Rb", "6c", 0, 0, 0.2833], ["Li", "6c", 0, 0, 0.4039], ["Ga", "3a", 0, 0, 0], ["Ga", "3b", 0, 0, 0.5], ["F", "18h", 0.1481, 0.8519, 0.4593], ["F", "18h", 0.1559, 0.8441, 0.0381]], "relaxed_in": "r²SCAN", "starting_structure": "a measured one from the Crystallography Open Database"}, "values": {"gap_slope_with_pressure_meV_per_GPa": 109, "gap_slope_with_log_volume_eV": -5.12, "least_direct_gap_slope_with_log_volume_eV": -5.12, "hydrostatic_bulk_modulus_GPa": 46.8}, "ground_state": {"method": "r²SCAN", "program": "dft", "energy_above_hull_meV_per_atom": 0, "band_gap_eV": 7.47, "magnetic_order": "none"}, "notes_on_the_results": {"notes": ["With 2% less and more volume (steps of 0.02 in ln V), and the shape and atoms relaxed, the pressure changes by +0.98 and −0.89 GPa, which is a bulk modulus of 46.8 GPa. Each 1% of volume changes a by 0.35% and c by 0.31%.", "The r²SCAN gap changes by +103 meV when squeezed and by −102 meV when stretched, so dE/d ln V is −5.12 eV and dE/dP is 109.3 meV per GPa.", "The gap stays direct, so the least direct gap has nearly the same slope."]}, "run_times": {"this_property": ["r²SCAN relaxation in a fixed cell, 5 runs (20 atoms, 196 k-points): from 11 s (1 step) to 17 s (5 steps) on 16 vCPUs (AMD EPYC), summing to 66 s.", "r²SCAN single point with band energies, 3 runs (20 atoms, 32 k-points, bands at 20 k-points): 11 to 12 s each on 4 vCPUs (AMD EPYC), summing to 35 s.", "Together these used 20 vCPU-minutes."]}}